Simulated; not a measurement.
{"formula": "Sc3Rh2Ir", "space_group": "P-3m1", "property": "relaxed structure and formation energy", "method": {"name": "r²SCAN", "program": "dft", "known_error": "On alloys and other crystals with few anions or none in our tests, it missed measured formation enthalpies by 0.05 eV per atom and volumes by 1.5% on average. Its competing phases and elements may have used any of our builds. Put on one zero, their energies agreed within 0.13 meV per atom in nine of ten, but about one magnetic run in fifty ended in another state."}, "notes": ["A learned potential took the relaxation's first steps, and DFT finished it. No distortion of lower symmetry was looked for, except any that an order of spins or orbitals brings, so the crystal may be unstable against one.", "The values with spin–orbit coupling rest on a further run, with no atom moved. All the others leave it out.", "The hull is built from a list of measured and predicted phases of these elements, in the same method. Most of those were relaxed by a learned potential and then loosely by DFT, which in a few left the potential's cell as it was.", "In our tests the cohesive energies of 22 transition metals missed by 0.4 eV per atom on average, and a compound carries its elements' errors in proportion.", "The states at the Fermi level are averaged over about 0.1 eV.", "A label such as Sc1 counts that element's sites, in the structure's order.", "The formation energy is relative to hcp Sc (ferromagnetic in r²SCAN, unlike the real metal; the moments lower that metal by about 40 meV per Sc atom), fcc Rh and fcc Ir.", "Our list of phases has no other structure of this formula, so none was compared."], "structure": {"cell": {"a": 4.543, "c": 11.112}, "sites": [["Sc", "2c", 0, 0, 0.2496], ["Sc", "2d", "1/3", "2/3", 0.0834], ["Sc", "2d", "1/3", "2/3", 0.5837], ["Rh", "1a", 0, 0, 0], ["Rh", "1b", 0, 0, 0.5], ["Rh", "2d", "1/3", "2/3", 0.3342], ["Ir", "2d", "1/3", "2/3", 0.8331]], "relaxed_in": "r²SCAN", "before_relaxation": {"source": "a calculated one from the Alexandria database", "space_group": "P-3m1", "cell": {"a": 4.57, "c": 11.177}, "sites": [["Sc", "2c", 0, 0, 0.2492], ["Sc", "2d", "1/3", "2/3", 0.0833], ["Sc", "2d", "1/3", "2/3", 0.5841], ["Rh", "1a", 0, 0, 0], ["Rh", "1b", 0, 0, 0.5], ["Rh", "2d", "1/3", "2/3", 0.3341], ["Ir", "2d", "1/3", "2/3", 0.8334]]}}, "values": {"formation_energy_eV_per_atom": -1.099, "energy_above_hull_meV_per_atom": 1, "cohesive_energy_eV_per_atom": 6.11, "band_gap_eV": 0.0, "states_at_fermi_level_per_eV_per_atom": 0.29, "unenhanced_sommerfeld_coefficient_mJ_per_K2_per_mol_of_atoms": 0.67, "density_g_per_cm3": 8.91, "volume_Å3_per_atom": 16.55, "magnetic_order": "none", "formation_energy_with_spin_orbit_eV_per_atom": -1.09, "band_gap_with_spin_orbit_eV": 0.0, "states_at_fermi_level_with_spin_orbit_per_eV_per_atom": 0.28, "dimensions_of_bonding": 3, "is_polar": false, "nearest_neighbours_Å": {"Sc–Ir": 2.77, "Sc–Rh": 2.77}, "neighbours": {"Sc1": "5 Rh (1 at 2.77, 1 at 2.78 and 3 at 2.79 Å), 3 Ir at 2.78 Å and 6 Sc at 3.21 Å", "Sc2": "4 Ir at 2.78 Å, 4 Rh (3 at 2.78 and 1 at 2.79 Å) and 6 Sc at 3.21 Å", "Sc3": "1 Ir at 2.77 Å, 7 Rh (1 at 2.77 and 6 at 2.78 Å) and 6 Sc (3 at 3.21 and 3 at 3.22 Å)", "Rh1": "8 Sc (2 at 2.77 and 6 at 2.78 Å) and 6 Ir at 3.21 Å", "Rh2": "8 Sc at 2.78 Å and 6 Rh at 3.21 Å", "Rh3": "8 Sc (1 at 2.77, 3 at 2.78 and 4 at 2.79 Å), 3 Rh at 3.21 Å and 3 Ir at 3.22 Å", "Ir": "8 Sc (1 at 2.77 and 7 at 2.78 Å) and 6 Rh (3 at 3.21 and 3 at 3.22 Å)"}, "lowest_mixture_of_other_formulas": [{"formula": "Sc2RhIr", "space_group": "Fm-3m", "share_of_atoms": 0.667, "formation_energy_eV_per_atom": -1.112, "structure_is_from": "the Materials Project"}, {"formula": "ScRh", "space_group": "Pm-3m", "share_of_atoms": 0.333, "formation_energy_eV_per_atom": -1.075, "structure_is_from": "the Materials Project"}], "energy_above_that_mixture_meV_per_atom": 1}, "notes_on_the_results": {"notes": ["The relaxed crystal is itself among the listed phases, one from Alexandria.", "No lower state came from starting with parallel spins.", "Its electrons could fill whole bands, but these overlap the next by at least 0.80 eV."]}, "run_times": {"relaxation_and_ground_state": ["The learned potential PET-MAD, first guess at the structure, which DFT may not use (12 atoms): 17 s on 4 vCPUs (AMD EPYC).", "r²SCAN single point, 5 runs (12 atoms): from 8 s (50 k-points, spin-polarised) to 26 s (243 k-points, spin-polarised, light settings) on 4 vCPUs (AMD EPYC), summing to 75 s.", "r²SCAN relaxation (12 atoms, 243 k-points, 5 steps): 10 s on 16 vCPUs (AMD EPYC).", "r²SCAN single point with band energies (12 atoms, 243 k-points, bands at 139 k-points): 14 s on 16 vCPUs (AMD EPYC).", "r²SCAN single point with density of states (12 atoms, 144 k-points, 1,152-point k-mesh for the density of states): 9 s on 16 vCPUs (AMD EPYC).", "r²SCAN+SOC single point with density of states (12 atoms, 144 k-points, 1,152-point k-mesh for the density of states): 28 s on 16 vCPUs (AMD EPYC).", "Together these used 22 vCPU-minutes."]}}